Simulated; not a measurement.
{"formula": "K4La3PaS8", "space_group": "R-3m", "property": "magnetic ground state among collinear orders", "method": {"name": "r²SCAN+rVV10", "program": "dft", "known_error": "On compounds of Ce, Yb and the actinides in our tests, it told rightly whether a magnet has a net moment or is an antiferromagnet in 29 of 41, and gave moments to 30 of 43 that have no magnetic order. Its competing phases and elements may have used any of our builds. Put on one zero, their energies agreed within 0.13 meV per atom in nine of ten, but about one magnetic run in fifty ended in another state."}, "notes": ["The moments are spins alone, and a site's is that within a sphere whose radius is about 0.4 of its atom's shortest bond.", "The values with spin–orbit coupling rest on a further run, with no atom moved and the spins started along c. All the others leave it out.", "Few compounds of Pa have been made, so a missing competing phase is likelier than usual.", "A partly filled 5f shell has several states in r²SCAN, and a calculation can end in one that is up to 0.1 eV per atom above the lowest, with another gap and another ranking of the magnetic orders.", "The moments on protactinium are the spins alone, without the orbital moment, which opposes the spin and is usually as large or larger. The real moments on protactinium, and their order, may be quite different, or they may vanish.", "r²SCAN+rVV10 can give a metal moments that are too large, or that the real one lacks, and can choose the wrong order."], "caution": "Some of these results are doubtful; see the notes after them.", "structure": {"cell": {"a": 8.435, "c": 21.819}, "sites": [["K", "3a", 0, 0, 0], ["K", "9e", 0.5, 0, 0], ["La", "9d", 0.5, 0, 0.5], ["Pa", "3b", 0, 0, 0.5], ["S", "6c", 0, 0, 0.2387], ["S", "18h", 0.1605, 0.8395, 0.5703]], "relaxed_in": "r²SCAN+rVV10", "starting_structure": "a calculated one from the Alexandria database"}, "values": {"magnetic_order": "antiferromagnetic", "kind_of_order_is_decided_in_this_method": true, "net_moment_μB_per_formula_unit": 0.0, "site_moments_μB": {"La": [0.04, -0.04], "Pa": [1.16, -1.16]}, "with_spin_orbit": {"sizes_of_spin_moments_μB": {"Pa": 1.06}}, "without_it_on_the_same_k_points": {"sizes_of_spin_moments_μB": {"Pa": 1.18}}, "list_of_orders": [{"order": "the ground state's order (spins opposed in none of the Pa–Pa pairs at 8.43 Å and all at 8.75 Å)", "energy_meV_per_magnetic_atom": -1.3}, {"order": "parallel spins", "energy_meV_per_magnetic_atom": 0}, {"order": "spins opposed in 2/3 of the Pa–Pa pairs at 8.43 Å and 2/3 at 8.75 Å", "energy_meV_per_magnetic_atom": 2.4}, {"order": "spins opposed in 2/3 of the Pa–Pa pairs at 8.43 Å and 1/3 at 8.75 Å", "energy_meV_per_magnetic_atom": 4.8}]}, "ground_state": {"method": "r²SCAN+rVV10", "program": "dft", "energy_above_hull_meV_per_atom": 31}, "notes_on_the_results": {"notes": ["By their coarse meshes of k-points, the list's energies can be several meV off.", "Spins are parallel out to 8.43 Å, and opposed in all of the Pa–Pa pairs at 8.75 Å and in all at 12.16 Å. The spins form alternating (001) layers, 7.3 Å apart. With its spins parallel, the net moment is 1.82 μB per formula unit, which counts the spin outside the spheres too.", "This is the lowest state found from seven collinear starts. The list's distances and energies, per Pa, are from rougher runs with fewer k-points, on the structure relaxed from parallel spins. With the full k-points, and relaxed only where that promised a gain, this state lies 4.0 meV per Pa below parallel spins. Relaxing this order promised next to no gain, so its structure is the one to which the parallel start relaxed. The list leaves out the state without moments, which lies at +521.", "The ground state's Fermi level lies about 0.6 eV above a gap of about 2.5 eV, with 4 electrons between them for every 32 atoms. r²SCAN puts the filled 5f levels of protactinium too high and the empty ones too low, which can close a gap."]}}